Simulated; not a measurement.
{"formula": "La5Si2Te2", "space_group": "Cmce", "property": "relaxed structure and formation energy", "method": {"name": "r²SCAN+rVV10", "program": "dft"}, "notes": ["The values with spin–orbit coupling rest on a further run, with no atom moved and the spins started along c. All the others leave it out.", "The hull is built from a list of measured and predicted phases of these elements, in the same method. Most of those were relaxed by a learned potential and then loosely by DFT, which in a few left the potential's cell as it was.", "The states at the Fermi level are averaged over about 0.1 eV.", "A label such as La1 counts that element's sites, in the structure's order.", "The formation energy is relative to double hcp La, diamond Si and trigonal Te.", "Our list of phases has no other structure of this formula, so none was compared.", "r²SCAN+rVV10 can give a metal moments that are too large, or that the real one lacks, and can choose the wrong order."], "structure": {"cell": {"a": 15.992, "b": 8.207, "c": 8.197}, "sites": [["La", "4a", 0, 0, 0], ["La", "16g", 0.1267, 0.1768, 0.324], ["Si", "8f", 0, 0.1095, 0.6105], ["Te", "8d", 0.2093, 0, 0]], "relaxed_in": "r²SCAN+rVV10", "before_relaxation": {"source": "a calculated one from the Alexandria database", "space_group": "Cmce", "cell": {"a": 15.97, "b": 8.214, "c": 8.244}, "sites": [["La", "4a", 0, 0, 0], ["La", "16g", 0.1274, 0.175, 0.3253], ["Si", "8f", 0, 0.1137, 0.6139], ["Te", "8d", 0.207, 0, 0]]}}, "values": {"formation_energy_eV_per_atom": -1.225, "energy_above_hull_meV_per_atom": 29, "cohesive_energy_eV_per_atom": 5.2, "band_gap_eV": 0.0, "states_at_fermi_level_per_eV_per_atom": 0.51, "unenhanced_sommerfeld_coefficient_mJ_per_K2_per_mol_of_atoms": 1.21, "density_g_per_cm3": 6.21, "volume_Å3_per_atom": 29.89, "magnetic_order": "antiferromagnetic", "kind_of_order_is_decided_in_this_method": true, "net_moment_μB_per_formula_unit": 0.0, "formation_energy_with_spin_orbit_eV_per_atom": -1.223, "band_gap_with_spin_orbit_eV": 0.0, "states_at_fermi_level_with_spin_orbit_per_eV_per_atom": 0.51, "dimensions_of_bonding": 3, "is_polar": false, "nearest_neighbours_Å": {"Si–Si": 2.55, "La–Si": 3.15, "La–Te": 3.3}, "neighbours": {"La1": "4 Si (2 at 3.32 and 2 at 3.33 Å), 2 Te at 3.35 Å and 8 La at 3.64 Å", "La2": "3 Si (2 at 3.15 and 1 at 3.20 Å), 3 Te (2 at 3.30 and 1 at 3.33 Å) and 2 La at 3.64 Å", "Si": "1 Si at 2.55 Å and 8 La at 3.15 to 3.33 Å", "Te": "7 La (4 at 3.30, 2 at 3.33 and 1 at 3.35 Å)"}, "lowest_mixture_of_other_formulas": [{"formula": "La3SiTe2", "space_group": "Fddd", "share_of_atoms": 0.667, "formation_energy_eV_per_atom": -1.576, "structure_is_from": "Alexandria"}, {"formula": "La5Si3", "space_group": "I4/mcm", "share_of_atoms": 0.296, "formation_energy_eV_per_atom": -0.685, "structure_is_from": "the Materials Project"}, {"formula": "La", "share_of_atoms": 0.037}], "energy_above_that_mixture_meV_per_atom": 29}, "notes_on_the_results": {"notes": ["DFT reaches this structure both by itself and after a learned potential has taken the relaxation's first steps. No distortion of lower symmetry was looked for, except any that an order of spins or orbitals brings, so the crystal may be unstable against one.", "Through its 2 Te, La1 shares corners with 12 La (La–Te–La 66 to 142°). Through its 3 Te, La2 shares edges with 2 La, and corners with 14 La (La–Te–La 66 to 149°). That count leaves out Si."], "on_the_method": {"known_error": "On compounds with a large volume per atom in our tests, it missed measured formation enthalpies by 0.06 eV per atom and volumes by 1.7% on average. Its competing phases and elements may have used any of our builds. Put on one zero, their energies agreed within 0.13 meV per atom in nine of ten, but about one magnetic run in fifty ended in another state."}}, "run_times": {"relaxation_and_ground_state": ["The learned potential PET-MAD, first guess at the structure, which DFT may not use (18 atoms): 13 s on 4 vCPUs (AMD EPYC).", "r²SCAN+rVV10 single point, 7 runs: from 31 s (18 atoms, 72 k-points, light settings) to 3.2 min (18 atoms, 162 k-points, spin-polarised) on 4 vCPUs, summing to 9.9 min.", "r²SCAN+rVV10 single point, 3 runs (36 atoms, spin-polarised): from 23 s (36 k-points, light settings) to 93 s (72 k-points, light settings) on 16 vCPUs (AMD EPYC), summing to 3.1 min.", "r²SCAN+rVV10 single point (18 atoms, 144 k-points, spin-polarised, light settings): 4 s on one H100 GPU.", "r²SCAN+rVV10 relaxation, 2 runs (18 atoms, spin-polarised): 29 s (36 k-points, 4 steps) and 2.6 min (90 k-points, 11 steps) on 16 vCPUs (AMD EPYC).", "r²SCAN+rVV10 relaxation (36 atoms, 48 k-points, spin-polarised, 5 steps): 7 s on one H100 GPU.", "r²SCAN+rVV10 single point with band energies (36 atoms, 100 k-points, bands at 70 k-points, spin-polarised): 2.8 min on 16 vCPUs (AMD EPYC).", "r²SCAN+rVV10 single point with density of states (36 atoms, 18 k-points, 144-point k-mesh for the density of states, spin-polarised): 77 s on 16 vCPUs (AMD EPYC).", "r²SCAN+rVV10+SOC single point with density of states (36 atoms, 18 k-points, 144-point k-mesh for the density of states): 6.2 min on 16 vCPUs (AMD EPYC).", "Together these used 5.0 vCPU-hours and 11 s of an H100."]}}